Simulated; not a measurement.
{"step": "CH3N(CH2)CH2O* → CH3N(CH2)CHO* + H*", "face": "Cu(111)", "about": "Part of a network of reactions for the thermal atomic layer deposition of Cu on itself. The slab was cut from the crystal at rev-vdW-DF2's lattice (a = 3.608 Å), and is 6.2 Å thick, with its lowest 50% of atoms held. In rev-vdW-DF2's tests of this slab with Cl, CO and an adatom, a finer k-mesh than the energies' moved an energy of adsorption by up to 0.02 eV (1.4%), a wider cell (where the site was the same) by 0.03 eV (2.2%), and more held layers by 0.04 eV (3.0%), where the percentages are of those energies' mean size.", "method": "Plane-wave PAW DFT in our DFT code. rev-vdW-DF2 made the structures and vibrations, from starts that learned potentials proposed, and r²SCAN+rVV10, optB88-vdW and RPBE are single points on those structures. optB88-vdW is close kin to rev-vdW-DF2, so their agreement shows little, and RPBE has no dispersion, so it binds large fragments too weakly. A star marks what is adsorbed. Each fragment is alone in its cell on a clean face, where a film that grows is crowded and rough. Energies are electronic, with no zero-point energy unless they say so. The slab is Cu64, with its lowest 32 atoms held, in a cell of 0.90 nm² by 22.5 Å, with a dipole correction. Its k-mesh is 2×2 shifted for structures and 4×4 shifted for energies, which are extrapolated from a Gaussian smearing of 0.2 eV. Each energy had a search for lower electronic states. rev-vdW-DF2's also tested for a magnet, and the other methods have spin only where it found one. Wavenumbers are with the slab held still, so by the reduced mass the stretch of a bond to one of its atoms is too low, by up to about half where that atom is much the lighter. Reactants and products are each at their lowest found, and apart, from runs that aren't among those timed here. Atoms count as bonded within 1.22 times the sum of their covalent radii plus 0.1 Å, and hollows of different stacking aren't told apart.", "search": "The learned potential PET-MAD began 18 scans and 40 guesses with the bonds half made, and refined the lowest, which it also tried at 24 other places. Another learned potential climbed from 32 copies of the lowest tops. DFT tried 2 of the lowest paths, and a lower one may exist. Moves between sites and conformers are taken to be faster than the step. One calculator jumped between all these structures, which is the likely cause of any warning on its trajectory's energy.", "known_errors": ["Against 15 barriers of small molecules on Ru, Rh, Ir and NiAl, derived from measurements (three are those of functionals that match molecular beams, one of them RPBE), the mean absolute error was 0.41 eV (46% of the mean size) in rev-vdW-DF2, 0.50 (55%) in r²SCAN+rVV10, 0.35 (39%) in optB88-vdW and 0.16 (18%) in RPBE. On average rev-vdW-DF2 put the 7 from the gas 0.56 eV (77%) too low, the 5 splittings on the surface 0.29 eV (31%) too low and the 3 recombinations 0.28 eV (22%) too high. In rev-vdW-DF2, 29 differences between them of over 0.2 eV (0.87 on average) were 58% off, and 86% had the right sign. So rev-vdW-DF2 missed our pass mark (0.2 eV and 25%, with differences under 50% off and 85% right in sign). RPBE met it. Trends between faces are barely tested. No measured case had a halogen, a precursor or a large ligand, or was on Mo or a silicide.", "A random 162 steps were searched again on PET-MAD alone, about three times as hard and from another seed. In rev-vdW-DF2 its top was over 0.1 eV lower (about 14% of a typical barrier) in 24, and that much higher in 11. Only 10 of the lower ones were converged saddles that lead to the products, and those were at most 0.5 eV lower.", "As a test of the program alone, VASP made r²SCAN+rVV10 single points on the same structures for 1099 steps of smaller fragments without spin. Its barriers differed from our DFT code's by a mean 0.004 eV (0.6% of their mean size), and by at most 0.03."], "outcome": "The top is a saddle that was converged on DFT's forces, with a negative curvature along its mode. DFT relaxations from its two sides gave the structures before and after it. Those could stop at 0.05 eV/Å, so either may be a shelf and no true minimum.", "top_above_the_reactants_eV": {"rev-vdW-DF2": 0.6, "r²SCAN+rVV10": 0.67, "optB88-vdW": 0.63, "RPBE": 0.52, "range": "0.15 eV, 25% of their mean size (0.07 eV without RPBE)"}, "reaction_energy_eV": {"rev-vdW-DF2": -0.18, "r²SCAN+rVV10": -0.19, "optB88-vdW": -0.15, "RPBE": -0.36, "range": "0.21 eV, 95% of their mean size (0.04 eV without RPBE)", "signs": "agree"}, "rates": {"about": "By transition-state theory, at kT/h over the highest in free energy of the top and the two sides, with no tunnelling, diffusion or count of equivalent paths. Where two fragments meet, a constant is per site, and is to be multiplied by both coverages. The adsorbate's atoms vibrate harmonically on a rigid slab, with imaginary modes and those under 50 cm⁻¹ raised to that, which understates the entropy of what is loosely bound.", "°C": [200, 300, 400], "forward": {"rev-vdW-DF2_zero_point_change_to_the_top_eV": -0.17, "rev-vdW-DF2_prefactor_over_the_top_at_300_°C_per_s": "1.9e+13", "log10_rate_constant_per_s": {"rev-vdW-DF2": [8.6, 9.5, 10.1], "r²SCAN+rVV10": [7.9, 8.9, 9.6], "optB88-vdW": [8.2, 9.2, 9.9], "RPBE": [9.4, 10.2, 10.7], "range": [1.5, 1.3, 1.1], "range_without_RPBE": [0.7, 0.6, 0.5]}}, "backward": {"rev-vdW-DF2_zero_point_change_to_the_top_eV": -0.05, "rev-vdW-DF2_prefactor_over_the_top_at_300_°C_per_s": "4.2e+12", "log10_rate_constant_per_s": {"rev-vdW-DF2": [4.9, 6.2, 7.2], "r²SCAN+rVV10": [3.9, 5.5, 6.6], "optB88-vdW": [4.7, 6.1, 7.1], "RPBE": [3.7, 5.3, 6.4], "range": [1.2, 0.9, 0.8], "range_without_RPBE": [1.0, 0.7, 0.6]}}}, "in_rev-vdW-DF2": {"apart": {"CH3N(CH2)CH2O*": "C to 1 Cu; O to 3 Cu", "CH3N(CH2)CHO*": "C to 1 Cu; O to 1 Cu", "H*": "H to 3 Cu"}, "along_the_path": {"before": {"eV_against_the_top_on_the_structures_mesh": -0.26, "parting_C9–H11_Å": 1.14, "bonded": "C to 1 Cu; O to 1 Cu"}, "top": {"eV_against_the_top_on_the_structures_mesh": 0.0, "parting_C9–H11_Å": 1.58, "bonded": "C to 1 Cu; H to 1 Cu; O to 1 Cu"}, "after": {"eV_against_the_top_on_the_structures_mesh": -0.77, "parting_C9–H11_Å": 2.85, "bonded": "C to 1 Cu; H to 3 Cu; O to 1 Cu"}}, "at_the_top": {"bonds_to_the_slab_Å": {"C1–Cu(s)": [2.1], "H11–Cu(s)": [1.62], "O12–Cu(s)": [2.02]}, "own_bonds_Å": {"C1–N4": 1.4, "N4–C5": 1.45, "N4–C9": 1.39, "C9–O12": 1.29}, "bader_charge_e": -0.44, "bader_charges_e": {"C1": 0.23, "N4": -1.08, "C5": 0.34, "C9": 1.14, "O12": -1.14}, "work_function_eV": {"clean": 5.02, "with_it": 4.19}, "d_band_centre_of_the_bonded_atoms_when_clean_eV": -2.44, "largest_move_of_a_slab_atom_Å": 0.17, "wavenumbers_cm-1": "786i 60 66 71 130 178 233 295 311 395 423 549 613 662 689 859 890 953 1054 1079 1088 1255 1272 1317 1361 1388 1403 1420 1431 1452 2788 2923 2991 2993 3047 3081", "structure_Å": "C1 0.00 0.00 2.26; H2 -0.36 0.97 2.62; H3 1.08 -0.12 2.35; N4 -0.68 -1.06 2.87; C5 -2.05 -0.85 3.29; H6 -2.69 -0.63 2.41; H7 -2.43 -1.75 3.78; H8 -2.10 0.00 3.99; C9 -0.28 -2.37 2.59; H10 -0.72 -3.10 3.30; H11 -1.35 -2.75 1.51; O12 0.88 -2.59 2.09; Cu(s) -0.19 0.01 0.16; Cu(s) -1.54 -2.29 -0.04; Cu(s) 1.14 -2.25 0.12"}}, "run_times": ["a search for a fragment's poses with the learned potential PET-MAD (76 atoms): 698 s on 16 vCPUs (AMD EPYC).", "a search for a step's saddles with the learned potential PET-MAD (76 atoms): 709 s on 16 vCPUs (Intel Xeon).", "rev-vdW-DF2 search for a saddle and its ends in our DFT code, with the learned potential PET-MAD choosing the steps (76 atoms): 621 s on 16 vCPUs (AMD EPYC).", "rev-vdW-DF2 relaxation of a slab in our DFT code (64 atoms): 33 s on 16 vCPUs (AMD EPYC).", "rev-vdW-DF2 single point on a slab in our DFT code, with a search for lower electronic states, 3 runs (64 to 76 atoms): 61 to 964 s each on 16 vCPUs (AMD EPYC, Intel Xeon).", "r²SCAN+rVV10 single point on a slab in our DFT code, with a search for lower electronic states, 2 runs (64 to 76 atoms): 156 to 542 s each on 16 vCPUs (AMD EPYC, Intel Xeon).", "optB88-vdW single point on a slab in our DFT code, with a search for lower electronic states, 2 runs (64 to 76 atoms): 51 to 86 s each on 16 vCPUs (AMD EPYC).", "RPBE single point on a slab in our DFT code, with a search for lower electronic states, 2 runs (64 to 76 atoms): 42 to 155 s each on 16 vCPUs (AMD EPYC, Intel Xeon).", "searches for saddles and their ends with a learned potential, and not DFT (76 atoms): 20 s on one shared H100.", "rev-vdW-DF2 force constants of an adsorbate by finite differences in our DFT code, 2 runs (76 atoms): 576 to 1,057 s each on 16 vCPUs (Intel Xeon)."]}